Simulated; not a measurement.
{"material": "TaIr on SiGe(110)", "family": "metallic compounds on silicon and germanium", "design": {"semiconductor": "SiGe", "face": "(110)", "contact": "TaIr"}, "name": "TaIr on SiGe(110)", "semiconductor": "SiGe", "semiconductor_face": "(110)", "contact": "TaIr", "contact_structure": "relaxed from COD 1523600", "contact_space_group": "Pmma", "spin": "none, so any magnetic order is left out", "terminating_element": null, "segregated_element": null, "method": "Periodic cells of alternating semiconductor and contact, each with two interfaces and its own orientation of the contact, which takes the strain. The learned potential PET-MAD chose each cell's endings and arrangement. Our DFT code then relaxed all but the semiconductor's middle in r²SCAN (PAW, 480 eV). A barrier joins r²SCAN's Fermi level to the bulk's HSE06 band edges through the electrostatic potential in that middle, with spin–orbit coupling in the valence edge. It and the interface energy are means of the cell's two interfaces. The interface energy is against the bulk semiconductor and the strained contact, whose strain energy is the learned potential's, at the chemical potentials given, which are in the middle of any range that is left free, and against the pure element for any added atoms. That with no reservoir has each cell at the potentials that favour it least, of those that the two crystals allow. A relaxation has settled once its forces are under 0.12 eV/Å and the next step promises under 0.03 eV, or once they are under 0.35 eV/Å and two steps have gained under 0.03 eV.", "check_against_measurements": {"summary": "This method failed its comparison with measurements on such contacts. Against published barriers of 12 compound contacts on Si and Ge, half of them sputtered nitrides and most with one reading, it was 0.30 eV off (root mean square). The difference between two contacts was 0.36 eV off, which is worse than the 0.26 eV of predicting none, and had the right sign in only 7 of 18 pairs that differ by 0.2 eV or more. Three of the nitrides, including the worst miss, had an amorphous layer at the interface, which the calculation lacks, but it fails without them too. SiGe and interface energies are unchecked. So these values are this method's, and aren't known to be a real contact's.", "properties": {}}, "notes": ["every interface is clean and at 0 K; the search lets the outer 3 to 4 Å of each crystal mix, which for a reactive metal can take up most or all of the contact, as that may be only 11 Å thick", "the search is short and can miss the lowest arrangement, and the barriers have no image lowering or band bending", "the k-mesh is shifted to leave out the zone's centre, so states at a band's very edge aren't sampled; a negative barrier means that the Fermi level lies in the band, and its size is rough", "VASP supplied the band edges' small steps from the k-mesh to the true extrema, and the spin–orbit shift", "SiGe is an ordered crystal, which stands for the alloy with equal parts"], "electron_barrier_eV": 0.62, "hole_barrier_eV": 0.41, "hse06_band_gap_eV": 1.03, "interface_energy_J_per_m2": 1.03, "interface_energy_with_no_reservoir_J_per_m2": 1.12, "values_are": "means over the cells", "cells_without_a_result": 0, "barrier_standard_error_eV": 0.08, "barrier_standard_error_is": "from the 0.14 eV by which such a contact's cells usually scatter", "chemical_potentials_against_the_elements_eV": {"Si": 0.01, "Ge": 0.01, "Ta": -0.64, "Ir": -0.64}, "cells": [{"contact_face": "(100)", "contact_strains_percent": [0.4, -2.0], "area_angstrom2": 108.7, "formula": "Ge70Ir50Si70Ta48", "electron_barrier_eV": 0.59, "hole_barrier_eV": 0.44, "interface_energy_J_per_m2": 1.04, "k_mesh": [6, 2, 1], "largest_force_eV_per_angstrom": 0.109, "relaxation_settled": true, "thickest_mixed_layer_angstrom": 0.5, "contact_atoms": 98, "contact_atoms_over_3.6_angstrom_from_the_semiconductors": 64, "structure_from_the_learned_potential": {"lattice_angstrom": [[0.0, 5.545, 0.0], [-19.603, 0.0, 0.0], [-6.928, 1.705, 41.596]], "species": ["Ta", "Ir", "Ta", "Ta", "Ir", "Ta", "Ta", "Ta", "Ir", "Ta", "Ta", "Ir", "Ir", "Ir", "Ir", "Ir", "Ir", "Ir", "Ir", "Ir", "Ir", "Ir", "Ta", "Ta", "Ir", "Ta", "Ta", "Ta", "Ir", "Ta", "Ta", "Ta", "Si", "Si", "Si", "Ge", "Ge", "Si", "Si", "Ge", "Ge", "Ge", "Ir", "Si", "Ge", "Ge", "Ge", "Si", "Ge", "Si", "Ge", "Si", "Si", "Si", "Si", "Si", "Ge", "Ge", "Ge", "Si", "Si", "Ge", "Ge", "Si", "Si", "Si", "Si", "Si", "Ge", "Ge", "Ge", "Ge", "Ge", "Si", "Si", "Si", "Si", "Si", "Ge", "Ge", "Ge", "Ge", "Ge", "Si", "Si", "Si", "Si", "Si", "Ge", "Ge", "Ge", "Ge", "Ge", "Si", "Si", "Si", "Si", "Si", "Ge", "Ge", "Ge", "Ge", "Ge", "Si", "Si", "Si", "Si", "Si", "Ge", "Ge", "Ge", "Ge", "Ge", "Si", "Si", "Si", "Si", "Si", "Ge", "Ge", "Ge", "Ge", "Ge", "Si", "Si", "Si", "Si", "Si", "Ge", "Ge", "Ge", "Ge", "Ge", "Ge", "Ge", "Ge", "Si", "Ge", "Si", "Ge", "Si", "Si", "Si", "Ge", "Si", "Si", "Ge", "Ge", "Si", "Si", "Ge", "Si", "Ge", "Ge", "Si", "Si", "Ge", "Si", "Ge", "Ge", "Si", "Si", "Ge", "Ge", "Ir", "Ge", "Ge", "Ge", "Si", "Ge", "Si", "Si", "Si", "Si", "Ta", "Ir", "Ta", "Ta", "Ta", "Ta", "Ir", "Ta", "Ta", "Ir", "Ta", "Ir", "Ir", "Ir", "Ir", "Ir", "Ir", "Ir", "Ir", "Ta", "Ir", "Ir", "Ir", "Ta", "Ta", "Ta", "Ta", "Ir", "Ir", "Ta", "Ta", "Ta", "Ta", "Ta", "Ta", "Ta", "Ta", "Ta", "Ta", "Ta", "Ir", "Ir", "Ir", "Ir", "Ir", "Ir", "Ir", "Ir", "Ir", "Ir", "Ir", "Ir", "Ir", "Ir", "Ir", "Ir", "Ta", "Ta", "Ta", "Ta", "Ta", "Ta", "Ta", "Ta"], "cartesian_positions_angstrom": [[-11.374, 0.322, -16.532], [-6.537, 0.326, -16.391], [-8.886, 1.828, -16.464], [-13.875, 4.32, -16.499], [-9.022, 4.535, -16.396], [-18.762, 1.458, -16.34], [-16.359, 2.84, -16.386], [-1.545, 0.181, -16.33], [-11.45, 3.056, -16.292], [-3.964, 4.459, -16.336], [-6.401, 3.156, -16.334], [-1.606, 2.958, -16.275], [-4.085, 1.67, -16.305], [-18.737, 4.268, -16.238], [-16.279, 0.123, -16.148], [-13.844, 1.545, -16.172], [-7.518, 1.978, -14.174], [-12.551, 5.009, -14.271], [-14.923, 3.45, -14.26], [-2.554, 4.502, -14.069], [-10.048, 0.805, -14.24], [-17.265, 1.781, -14.002], [-7.613, 4.926, -14.103], [-10.073, 3.691, -14.064], [-0.124, 0.317, -13.979], [-2.612, 1.622, -14.018], [-5.104, 0.424, -14.049], [-0.196, 2.981, -13.958], [-4.999, 3.172, -13.949], [-17.383, 4.628, -13.902], [-12.439, 2.146, -13.869], [-14.884, 0.674, -13.749], [-8.296, 3.245, -12.228], [-6.136, 2.081, -12.097], [-17.642, 2.78, -11.885], [-3.806, 4.671, -11.92], [-10.358, 2.031, -11.945], [-1.935, 3.021, -11.885], [-14.068, 2.492, -11.821], [-12.149, 4.109, -11.947], [-19.538, 4.508, -11.782], [-15.681, 4.312, -11.757], [-6.374, 4.536, -11.824], [-7.642, 5.384, -9.978], [-1.926, 1.591, -9.862], [-17.606, 1.486, -9.813], [-13.728, 1.319, -9.74], [-11.851, 5.331, -9.835], [-5.87, 1.453, -9.767], [-15.697, 5.564, -9.728], [-9.79, 1.026, -9.809], [0.012, 0.17, -9.759], [-3.862, 0.174, -9.762], [-9.779, 2.648, -7.945], [-13.751, 2.702, -7.8], [-17.653, 2.823, -7.832], [-19.595, 4.235, -7.84], [-3.896, 4.234, -7.858], [-7.852, 4.129, -7.911], [-1.945, 2.854, -7.837], [-5.858, 2.846, -7.83], [-15.679, 4.149, -7.801], [-11.772, 4.011, -7.849], [-11.74, -0.048, -5.917], [-7.844, -0.027, -5.921], [-3.915, 0.032, -5.875], [-0.002, 0.032, -5.864], [-15.691, 0.002, -5.863], [-13.711, 1.338, -5.849], [-9.791, 1.366, -5.899], [-5.883, 1.4, -5.901], [-1.956, 1.423, -5.893], [-17.644, 1.403, -5.885], [-9.802, 2.772, -3.921], [-5.881, 2.772, -3.921], [-1.96, 2.772, -3.921], [-17.643, 2.772, -3.921], [-13.722, 2.772, -3.921], [-11.762, 4.158, -3.921], [-7.841, 4.158, -3.921], [-3.921, 4.158, -3.921], [0.0, 4.158, -3.921], [-15.682, 4.158, -3.921], [-7.841, 0.0, -1.96], [-3.921, 0.0, -1.96], [0.0, 0.0, -1.96], [-15.682, 0.0, -1.96], [-11.762, 0.0, -1.96], [-9.802, 1.386, -1.96], [-5.881, 1.386, -1.96], [-1.96, 1.386, -1.96], [-17.643, 1.386, -1.96], [-13.722, 1.386, -1.96], [-5.881, 2.772, 0.0], [-1.96, 2.772, 0.0], [-17.643, 2.772, 0.0], [-13.722, 2.772, 0.0], [-9.802, 2.772, 0.0], [-7.841, 4.158, 0.0], [-3.921, 4.158, 0.0], [0.0, 4.158, 0.0], [-15.682, 4.158, 0.0], [-11.762, 4.158, 0.0], [-3.921, 0.0, 1.96], [0.0, 0.0, 1.96], [-15.682, 0.0, 1.96], [-11.762, 0.0, 1.96], [-7.841, 0.0, 1.96], [-5.881, 1.386, 1.96], [-1.96, 1.386, 1.96], [-17.643, 1.386, 1.96], [-13.722, 1.386, 1.96], [-9.802, 1.386, 1.96], [-1.96, 2.772, 3.921], [-17.643, 2.772, 3.921], [-13.722, 2.772, 3.921], [-9.802, 2.772, 3.921], [-5.881, 2.772, 3.921], [-3.921, 4.158, 3.921], [0.0, 4.158, 3.921], [-15.682, 4.158, 3.921], [-11.762, 4.158, 3.921], [-7.841, 4.158, 3.921], [-0.008, 0.006, 5.889], [-15.692, 0.008, 5.879], [-11.761, -0.005, 5.88], [-7.841, -0.015, 5.892], [-3.924, -0.008, 5.897], [-1.965, 1.392, 5.893], [-17.65, 1.398, 5.891], [-13.726, 1.381, 5.87], [-9.798, 1.373, 5.878], [-5.88, 1.377, 5.883], [-11.76, 4.134, 7.83], [-7.847, 4.119, 7.847], [-3.931, 4.153, 7.874], [-13.729, 2.78, 7.815], [-15.686, 4.184, 7.852], [-17.65, 2.81, 7.844], [-19.613, 4.189, 7.872], [-1.969, 2.781, 7.863], [-5.887, 2.74, 7.86], [-9.806, 2.734, 7.853], [-13.706, 1.389, 9.758], [-11.775, 5.485, 9.804], [-15.686, 0.073, 9.794], [-9.819, 1.292, 9.79], [-5.908, 1.324, 9.809], [-19.597, 0.078, 9.821], [-7.86, 5.453, 9.839], [-1.977, 1.395, 9.828], [-3.94, 5.525, 9.859], [-17.642, 1.479, 9.836], [-7.89, 3.935, 11.733], [-13.729, 2.797, 11.687], [-17.618, 2.994, 11.743], [-11.757, 4.072, 11.756], [-1.928, 2.886, 11.753], [-3.984, 4.09, 11.794], [-15.618, 4.301, 11.781], [-9.849, 2.573, 11.803], [-5.917, 2.592, 11.833], [-19.591, 4.38, 11.858], [-6.14, 1.059, 13.715], [-1.895, 4.605, 13.703], [-13.55, 1.552, 13.693], [-9.835, 1.155, 13.783], [-17.359, 1.853, 13.766], [-11.863, 5.279, 13.836], [-1.808, 1.824, 13.87], [-7.978, 4.908, 13.893], [-15.522, 5.583, 13.862], [-19.387, 0.4, 13.934], [-4.232, 5.076, 14.057], [-12.679, 3.372, 15.81], [-2.958, 0.687, 15.811], [-10.173, 4.833, 15.909], [-15.126, 1.901, 15.865], [-17.548, 0.287, 15.883], [-7.78, 0.907, 15.979], [-7.827, 3.588, 15.963], [-2.877, 3.381, 16.002], [-5.341, 2.161, 16.031], [-17.556, 3.133, 15.982], [-0.361, 4.408, 15.964], [-15.094, 4.598, 15.99], [-10.29, 2.14, 16.006], [-0.408, 1.765, 16.056], [-12.686, 0.596, 16.056], [-5.388, 4.829, 16.073], [-13.64, 2.205, 18.164], [-16.064, 0.75, 18.17], [-11.218, 3.648, 18.23], [-11.201, 0.893, 18.267], [-3.811, 2.104, 18.274], [-6.307, 0.834, 18.286], [-8.77, 5.062, 18.282], [-1.478, 0.65, 18.248], [-3.954, 4.885, 18.303], [-8.804, 2.307, 18.318], [-18.581, 2.046, 18.284], [-18.495, 4.841, 18.221], [-1.377, 3.472, 18.26], [-13.628, 4.988, 18.285], [-6.396, 3.589, 18.354], [-16.105, 3.53, 18.313], [-2.922, 3.402, 20.584], [-0.481, 4.784, 20.564], [-5.36, 2.046, 20.6], [-7.834, 0.705, 20.602], [-12.753, 3.452, 20.59], [-10.305, 4.859, 20.601], [-15.184, 2.041, 20.572], [-17.633, 0.634, 20.567], [-0.491, 1.996, 20.562], [-17.641, 3.416, 20.552], [-2.942, 0.622, 20.634], [-5.402, 4.824, 20.662], [-10.305, 2.104, 20.625], [-7.864, 3.482, 20.67], [-12.737, 0.703, 20.575], [-15.186, 4.839, 20.55], [-2.089, 4.75, 22.944], [-19.241, 0.646, 22.892], [-4.527, 3.356, 22.949], [-6.97, 1.993, 22.938], [-11.878, 4.844, 22.913], [-9.421, 0.642, 22.924], [-14.329, 3.473, 22.884], [-16.786, 2.08, 22.858], [-2.096, 2.026, 22.902], [-19.266, 3.444, 22.846], [-4.529, 0.623, 22.972], [-6.989, 4.777, 22.996], [-11.906, 2.056, 22.946], [-9.457, 3.414, 22.996], [-14.358, 0.677, 22.901], [-16.818, 4.85, 22.848]]}, "structure_relaxed_in_r2scan": {"lattice_angstrom": [[0.0, 5.545, 0.0], [-19.603, 0.0, 0.0], [-6.824, 1.693, 41.519]], "species": ["Ta", "Ir", "Ta", "Ta", "Ir", "Ta", "Ta", "Ta", "Ir", "Ta", "Ta", "Ir", "Ir", "Ir", "Ir", "Ir", "Ir", "Ir", "Ir", "Ir", "Ir", "Ir", "Ta", "Ta", "Ir", "Ta", "Ta", "Ta", "Ir", "Ta", "Ta", "Ta", "Si", "Si", "Si", "Ge", "Ge", "Si", "Si", "Ge", "Ge", "Ge", "Ir", "Si", "Ge", "Ge", "Ge", "Si", "Ge", "Si", "Ge", "Si", "Si", "Si", "Si", "Si", "Ge", "Ge", "Ge", "Si", "Si", "Ge", "Ge", "Si", "Si", "Si", "Si", "Si", "Ge", "Ge", "Ge", "Ge", "Ge", "Si", "Si", "Si", "Si", "Si", "Ge", "Ge", "Ge", "Ge", "Ge", "Si", "Si", "Si", "Si", "Si", "Ge", "Ge", "Ge", "Ge", "Ge", "Si", "Si", "Si", "Si", "Si", "Ge", "Ge", "Ge", "Ge", "Ge", "Si", "Si", "Si", "Si", "Si", "Ge", "Ge", "Ge", "Ge", "Ge", "Si", "Si", "Si", "Si", "Si", "Ge", "Ge", "Ge", "Ge", "Ge", "Si", "Si", "Si", "Si", "Si", "Ge", "Ge", "Ge", "Ge", "Ge", "Ge", "Ge", "Ge", "Si", "Ge", "Si", "Ge", "Si", "Si", "Si", "Ge", "Si", "Si", "Ge", "Ge", "Si", "Si", "Ge", "Si", "Ge", "Ge", "Si", "Si", "Ge", "Si", "Ge", "Ge", "Si", "Si", "Ge", "Ge", "Ir", "Ge", "Ge", "Ge", "Si", "Ge", "Si", "Si", "Si", "Si", "Ta", "Ir", "Ta", "Ta", "Ta", "Ta", "Ir", "Ta", "Ta", "Ir", "Ta", "Ir", "Ir", "Ir", "Ir", "Ir", "Ir", "Ir", "Ir", "Ta", "Ir", "Ir", "Ir", "Ta", "Ta", "Ta", "Ta", "Ir", "Ir", "Ta", "Ta", "Ta", "Ta", "Ta", "Ta", "Ta", "Ta", "Ta", "Ta", "Ta", "Ir", "Ir", "Ir", "Ir", "Ir", "Ir", "Ir", "Ir", "Ir", "Ir", "Ir", "Ir", "Ir", "Ir", "Ir", "Ir", "Ta", "Ta", "Ta", "Ta", "Ta", "Ta", "Ta", "Ta"], "cartesian_positions_angstrom": [[-11.337, 0.344, -16.468], [-6.534, 0.335, -16.355], [-8.83, 1.84, -16.404], [-13.855, 4.311, -16.434], [-9.01, 4.536, -16.341], [-18.668, 1.498, -16.303], [-16.319, 2.869, -16.346], [-1.479, 0.243, -16.317], [-11.441, 3.076, -16.268], [-3.93, 4.456, -16.343], [-6.373, 3.172, -16.318], [-1.608, 2.976, -16.271], [-4.098, 1.686, -16.278], [-18.743, 4.302, -16.235], [-16.277, 0.158, -16.132], [-13.839, 1.558, -16.14], [-7.429, 1.933, -14.114], [-12.517, 4.986, -14.224], [-14.88, 3.429, -14.181], [-2.512, 4.549, -14.089], [-9.981, 0.781, -14.194], [-17.237, 1.796, -13.978], [-7.61, 4.882, -14.076], [-10.092, 3.671, -14.041], [-0.099, 0.345, -13.956], [-2.624, 1.646, -13.992], [-5.114, 0.416, -14.06], [-0.21, 2.974, -13.98], [-4.943, 3.199, -13.876], [-17.361, 4.636, -13.937], [-12.424, 2.102, -13.808], [-14.846, 0.685, -13.752], [-8.27, 3.167, -12.253], [-6.024, 2.076, -12.067], [-17.658, 2.8, -11.881], [-3.8, 4.606, -11.957], [-10.375, 2.051, -11.929], [-1.919, 2.976, -11.857], [-14.083, 2.471, -11.781], [-12.186, 4.109, -11.902], [-19.531, 4.479, -11.8], [-15.682, 4.354, -11.761], [-6.451, 4.498, -11.73], [-7.677, 5.416, -9.916], [-1.959, 1.536, -9.867], [-17.616, 1.494, -9.827], [-13.74, 1.344, -9.696], [-11.87, 5.353, -9.804], [-5.885, 1.453, -9.727], [-15.7, 5.572, -9.712], [-9.808, 1.054, -9.782], [0.008, 0.149, -9.777], [-3.919, 0.107, -9.788], [-9.794, 2.664, -7.913], [-13.755, 2.724, -7.767], [-17.664, 2.814, -7.834], [-19.608, 4.223, -7.854], [-3.897, 4.22, -7.85], [-7.866, 4.137, -7.884], [-1.954, 2.823, -7.845], [-5.863, 2.854, -7.806], [-15.696, 4.149, -7.797], [-11.779, 4.032, -7.826], [-11.749, -0.036, -5.902], [-7.855, -0.018, -5.906], [-3.914, 0.031, -5.876], [-0.009, 0.021, -5.871], [-15.701, 0.003, -5.86], [-13.724, 1.342, -5.84], [-9.802, 1.37, -5.888], [-5.888, 1.394, -5.894], [-1.958, 1.417, -5.888], [-17.657, 1.4, -5.886], [-9.802, 2.772, -3.921], [-5.881, 2.772, -3.921], [-1.96, 2.772, -3.921], [-17.643, 2.772, -3.921], [-13.722, 2.772, -3.921], [-11.762, 4.158, -3.921], [-7.841, 4.158, -3.921], [-3.921, 4.158, -3.921], [0.0, 4.158, -3.921], [-15.682, 4.158, -3.921], [-7.841, 0.0, -1.96], [-3.921, 0.0, -1.96], [0.0, 0.0, -1.96], [-15.682, 0.0, -1.96], [-11.762, 0.0, -1.96], [-9.802, 1.386, -1.96], [-5.881, 1.386, -1.96], [-1.96, 1.386, -1.96], [-17.643, 1.386, -1.96], [-13.722, 1.386, -1.96], [-5.881, 2.772, 0.0], [-1.96, 2.772, 0.0], [-17.643, 2.772, 0.0], [-13.722, 2.772, 0.0], [-9.802, 2.772, 0.0], [-7.841, 4.158, 0.0], [-3.921, 4.158, 0.0], [0.0, 4.158, 0.0], [-15.682, 4.158, 0.0], [-11.762, 4.158, 0.0], [-3.921, 0.0, 1.96], [0.0, 0.0, 1.96], [-15.682, 0.0, 1.96], [-11.762, 0.0, 1.96], [-7.841, 0.0, 1.96], [-5.881, 1.386, 1.96], [-1.96, 1.386, 1.96], [-17.643, 1.386, 1.96], [-13.722, 1.386, 1.96], [-9.802, 1.386, 1.96], [-1.96, 2.772, 3.921], [-17.643, 2.772, 3.921], [-13.722, 2.772, 3.921], [-9.802, 2.772, 3.921], [-5.881, 2.772, 3.921], [-3.921, 4.158, 3.921], [0.0, 4.158, 3.921], [-15.682, 4.158, 3.921], [-11.762, 4.158, 3.921], [-7.841, 4.158, 3.921], [-0.013, -0.007, 5.888], [-15.698, -0.0, 5.88], [-11.77, -0.006, 5.879], [-7.854, -0.023, 5.891], [-3.933, -0.02, 5.896], [-1.971, 1.377, 5.877], [-17.657, 1.386, 5.889], [-13.736, 1.381, 5.87], [-9.809, 1.372, 5.878], [-5.897, 1.361, 5.871], [-11.775, 4.132, 7.824], [-7.86, 4.111, 7.847], [-3.958, 4.1, 7.844], [-13.744, 2.778, 7.813], [-15.709, 4.174, 7.851], [-17.662, 2.782, 7.849], [-19.617, 4.159, 7.86], [-1.98, 2.75, 7.844], [-5.914, 2.709, 7.846], [-9.818, 2.733, 7.852], [-13.73, 1.388, 9.752], [-11.787, 5.495, 9.788], [-15.708, 0.071, 9.786], [-9.832, 1.299, 9.792], [-5.921, 1.298, 9.801], [-19.618, 0.022, 9.816], [-7.882, 5.441, 9.844], [-2.023, 1.287, 9.75], [-3.98, 5.453, 9.819], [-17.674, 1.464, 9.856], [-7.907, 3.912, 11.742], [-13.751, 2.812, 11.661], [-17.666, 2.999, 11.764], [-11.775, 4.084, 11.735], [-2.011, 2.734, 11.64], [-3.977, 4.072, 11.801], [-15.652, 4.321, 11.785], [-9.881, 2.557, 11.818], [-5.928, 2.573, 11.816], [-19.748, 4.232, 11.792], [-6.113, 1.039, 13.708], [-1.682, 4.865, 13.688], [-13.524, 1.605, 13.686], [-9.818, 1.102, 13.791], [-17.276, 1.897, 13.804], [-11.879, 5.213, 13.851], [-1.932, 2.0, 13.923], [-7.952, 4.932, 13.873], [-15.484, 5.632, 13.843], [-19.385, 0.684, 14.109], [-4.119, 5.105, 14.044], [-12.632, 3.424, 15.804], [-2.926, 0.659, 15.878], [-10.17, 4.83, 15.929], [-15.083, 2.022, 15.862], [-17.525, 0.339, 15.943], [-7.731, 0.92, 15.996], [-7.81, 3.553, 15.874], [-2.845, 3.445, 16.041], [-5.262, 2.149, 15.96], [-17.58, 3.208, 16.012], [-0.376, 4.553, 15.99], [-15.098, 4.678, 15.997], [-10.287, 2.117, 15.999], [-0.467, 1.919, 16.108], [-12.699, 0.639, 16.01], [-5.379, 4.791, 16.016], [-13.642, 2.239, 18.146], [-16.093, 0.855, 18.164], [-11.213, 3.651, 18.198], [-11.278, 0.859, 18.266], [-3.804, 2.151, 18.263], [-6.285, 0.835, 18.241], [-8.734, 5.035, 18.227], [-1.516, 0.709, 18.321], [-3.978, 4.92, 18.304], [-8.882, 2.283, 18.273], [-18.617, 2.137, 18.315], [-18.513, 4.918, 18.231], [-1.375, 3.537, 18.293], [-13.668, 5.039, 18.279], [-6.408, 3.561, 18.304], [-16.138, 3.657, 18.3], [-2.872, 3.453, 20.564], [-0.43, 4.838, 20.582], [-5.312, 2.099, 20.56], [-7.781, 0.737, 20.516], [-12.675, 3.503, 20.535], [-10.237, 4.872, 20.531], [-15.105, 2.126, 20.499], [-17.568, 0.689, 20.54], [-0.458, 2.047, 20.593], [-17.612, 3.462, 20.569], [-2.913, 0.675, 20.641], [-5.376, 4.873, 20.633], [-10.269, 2.099, 20.594], [-7.823, 3.506, 20.634], [-12.719, 0.738, 20.585], [-15.173, 4.898, 20.575], [-2.019, 4.78, 22.89], [-19.16, 0.668, 22.861], [-4.456, 3.388, 22.881], [-6.895, 1.996, 22.869], [-11.804, 4.832, 22.846], [-9.34, 0.628, 22.86], [-14.256, 3.477, 22.831], [-16.701, 2.088, 22.823], [-2.052, 2.035, 22.935], [-19.232, 3.446, 22.876], [-4.476, 0.639, 22.968], [-6.946, 4.764, 22.967], [-11.848, 2.05, 22.925], [-9.416, 3.392, 22.951], [-14.292, 0.679, 22.879], [-16.772, 4.857, 22.884]]}}, {"contact_face": "(100)", "contact_strains_percent": [1.6, -3.1], "area_angstrom2": 108.7, "formula": "Ge65Ir49Si67Ta48", "electron_barrier_eV": 0.55, "hole_barrier_eV": 0.49, "interface_energy_J_per_m2": 1.18, "k_mesh": [6, 2, 1], "largest_force_eV_per_angstrom": 0.139, "relaxation_settled": true, "thickest_mixed_layer_angstrom": 0.6, "contact_atoms": 97, "contact_atoms_over_3.6_angstrom_from_the_semiconductors": 64, "structure_from_the_learned_potential": {"lattice_angstrom": [[0.0, 5.545, 0.0], [-19.603, 0.0, 0.0], [-1.251, -0.005, 39.645]], "species": ["Ta", "Ta", "Ir", "Ta", "Ir", "Ir", "Ir", "Ir", "Ta", "Ta", "Ta", "Ta", "Ir", "Ta", "Ir", "Ir", "Ir", "Ir", "Ir", "Ir", "Ir", "Ta", "Ir", "Ir", "Ir", "Ta", "Ta", "Ta", "Ta", "Ta", "Ta", "Ta", "Si", "Si", "Si", "Si", "Si", "Si", "Ge", "Ge", "Ge", "Ge", "Ge", "Ge", "Ge", "Ge", "Ge", "Si", "Si", "Si", "Si", "Si", "Ge", "Si", "Si", "Si", "Si", "Ge", "Ge", "Ge", "Ge", "Ge", "Si", "Si", "Si", "Si", "Si", "Si", "Ge", "Ge", "Ge", "Ge", "Ge", "Si", "Si", "Si", "Si", "Si", "Ge", "Ge", "Ge", "Ge", "Ge", "Si", "Si", "Si", "Si", "Si", "Ge", "Ge", "Ge", "Ge", "Ge", "Si", "Si", "Si", "Si", "Si", "Ge", "Ge", "Ge", "Ge", "Ge", "Si", "Si", "Si", "Si", "Si", "Ge", "Ge", "Ge", "Ge", "Ge", "Si", "Si", "Si", "Si", "Si", "Ge", "Ge", "Ge", "Ge", "Ge", "Si", "Si", "Si", "Si", "Si", "Ge", "Ge", "Ge", "Ge", "Ge", "Si", "Ge", "Ge", "Ge", "Ge", "Si", "Ge", "Si", "Si", "Si", "Ge", "Si", "Ge", "Si", "Ge", "Ge", "Si", "Si", "Si", "Ge", "Ir", "Ge", "Ge", "Ge", "Ge", "Ge", "Si", "Si", "Si", "Si", "Si", "Si", "Ta", "Ta", "Ir", "Ta", "Ta", "Ta", "Ir", "Ta", "Ta", "Ta", "Ir", "Ir", "Ir", "Ir", "Ir", "Ir", "Ir", "Ir", "Ta", "Ir", "Ir", "Ir", "Ta", "Ta", "Ta", "Ir", "Ir", "Ta", "Ta", "Ta", "Ir", "Ta", "Ta", "Ta", "Ta", "Ta", "Ta", "Ta", "Ta", "Ta", "Ir", "Ir", "Ir", "Ir", "Ir", "Ir", "Ir", "Ir", "Ir", "Ir", "Ir", "Ir", "Ir", "Ir", "Ir", "Ir", "Ta", "Ta", "Ta", "Ta", "Ta", "Ta", "Ta", "Ta"], "cartesian_positions_angstrom": [[-9.942, 0.478, -16.42], [-5.011, 3.354, -16.366], [-7.518, 4.681, -16.374], [-14.841, 0.427, -16.366], [-17.297, 1.875, -16.29], [-12.392, 1.85, -16.341], [-17.29, 4.674, -16.296], [-7.524, 1.88, -16.365], [-14.799, 3.205, -16.353], [-5.046, 0.588, -16.34], [-0.124, 3.267, -16.273], [-9.932, 3.267, -16.392], [-2.603, 4.755, -16.264], [-0.155, 0.504, -16.245], [-2.626, 1.968, -16.241], [-12.409, 4.625, -16.288], [-19.086, 4.726, -14.047], [-19.091, 1.933, -14.028], [-4.557, 4.773, -14.064], [-14.2, 1.819, -14.072], [-9.396, 1.857, -14.108], [-6.998, 3.302, -14.134], [-9.41, 4.653, -14.126], [-14.274, 4.625, -14.071], [-4.552, 1.997, -14.061], [-16.676, 3.301, -14.052], [-11.812, 0.42, -14.06], [-2.045, 3.427, -13.954], [-11.842, 3.205, -13.996], [-7.006, 0.512, -13.99], [-16.631, 0.549, -13.919], [-2.054, 0.664, -13.84], [-5.997, 2.143, -12.048], [-0.695, 2.216, -11.961], [-9.784, 2.846, -12.004], [-17.716, 2.179, -11.976], [-3.391, 4.796, -11.967], [-13.855, 2.781, -11.958], [-0.669, 4.714, -11.877], [-3.356, 2.28, -11.828], [-7.794, 4.313, -11.828], [-15.752, 4.334, -11.786], [-11.841, 4.324, -11.701], [-9.772, 1.453, -9.945], [-13.747, 1.454, -9.892], [-5.86, 1.297, -9.802], [-17.643, 1.307, -9.765], [-3.796, 5.582, -9.782], [-7.849, 5.534, -9.798], [-11.762, 0.103, -9.782], [-15.663, 5.551, -9.762], [-0.057, 5.554, -9.71], [-1.892, 1.539, -9.695], [-9.811, 2.751, -7.904], [-5.883, 2.772, -7.897], [-13.707, 2.766, -7.876], [-17.631, 2.766, -7.856], [-11.754, 4.174, -7.859], [-7.861, 4.137, -7.851], [-3.925, 4.162, -7.845], [-15.66, 4.139, -7.831], [-19.584, 4.142, -7.793], [-1.958, 2.832, -7.742], [-11.754, -0.005, -5.884], [-7.846, -0.004, -5.894], [-3.943, 0.002, -5.884], [0.02, 0.014, -5.865], [-15.669, -0.002, -5.882], [-13.707, 1.389, -5.895], [-9.803, 1.393, -5.904], [-5.889, 1.401, -5.904], [-1.963, 1.363, -5.857], [-17.623, 1.391, -5.882], [-9.802, 2.772, -3.921], [-5.881, 2.772, -3.921], [-1.96, 2.772, -3.921], [-17.643, 2.772, -3.921], [-13.722, 2.772, -3.921], [-11.762, 4.158, -3.921], [-7.841, 4.158, -3.921], [-3.921, 4.158, -3.921], [0.0, 4.158, -3.921], [-15.682, 4.158, -3.921], [-7.841, 0.0, -1.96], [-3.921, 0.0, -1.96], [0.0, 0.0, -1.96], [-15.682, 0.0, -1.96], [-11.762, 0.0, -1.96], [-9.802, 1.386, -1.96], [-5.881, 1.386, -1.96], [-1.96, 1.386, -1.96], [-17.643, 1.386, -1.96], [-13.722, 1.386, -1.96], [-5.881, 2.772, 0.0], [-1.96, 2.772, 0.0], [-17.643, 2.772, 0.0], [-13.722, 2.772, 0.0], [-9.802, 2.772, 0.0], [-7.841, 4.158, 0.0], [-3.921, 4.158, 0.0], [0.0, 4.158, 0.0], [-15.682, 4.158, 0.0], [-11.762, 4.158, 0.0], [-3.921, 0.0, 1.96], [0.0, 0.0, 1.96], [-15.682, 0.0, 1.96], [-11.762, 0.0, 1.96], [-7.841, 0.0, 1.96], [-5.881, 1.386, 1.96], [-1.96, 1.386, 1.96], [-17.643, 1.386, 1.96], [-13.722, 1.386, 1.96], [-9.802, 1.386, 1.96], [-1.96, 2.772, 3.921], [-17.643, 2.772, 3.921], [-13.722, 2.772, 3.921], [-9.802, 2.772, 3.921], [-5.881, 2.772, 3.921], [-3.921, 4.158, 3.921], [0.0, 4.158, 3.921], [-15.682, 4.158, 3.921], [-11.762, 4.158, 3.921], [-7.841, 4.158, 3.921], [0.009, -0.018, 5.903], [-15.706, -0.016, 5.9], [-11.794, 0.014, 5.869], [-7.822, 0.008, 5.867], [-3.914, 0.007, 5.881], [-1.941, 1.385, 5.897], [-17.653, 1.386, 5.908], [-13.751, 1.397, 5.897], [-9.806, 1.362, 5.847], [-5.869, 1.396, 5.887], [-9.8, 2.851, 7.711], [-3.907, 4.127, 7.812], [-7.817, 4.152, 7.806], [-11.779, 4.164, 7.818], [-15.74, 4.121, 7.863], [-1.935, 2.806, 7.847], [-19.572, 4.168, 7.898], [-5.87, 2.765, 7.868], [-13.744, 2.785, 7.872], [-17.676, 2.702, 7.938], [-9.774, 1.527, 9.633], [-11.69, 5.627, 9.714], [-2.01, 1.39, 9.754], [-7.898, 5.56, 9.733], [-5.815, 1.288, 9.765], [-13.757, 1.314, 9.767], [-15.745, 5.548, 9.791], [-3.882, 5.445, 9.818], [-0.074, 5.518, 9.914], [-17.696, 1.424, 10.02], [-4.092, 1.664, 11.737], [-8.584, 2.312, 11.777], [-3.566, 4.165, 11.817], [-15.544, 4.353, 11.819], [-0.884, 4.357, 11.872], [-11.157, 4.765, 11.869], [-8.451, 4.765, 11.887], [-13.697, 2.18, 11.982], [-11.2, 2.261, 11.999], [-1.321, 1.882, 12.07], [-17.411, 2.772, 12.118], [-6.36, 1.23, 12.282], [-9.781, 0.741, 13.84], [-14.714, 0.518, 13.946], [-7.211, 4.963, 13.91], [-19.468, 3.114, 13.992], [-19.5, 0.348, 14.018], [-4.856, 3.091, 14.008], [-17.132, 4.539, 14.01], [-9.768, 3.51, 13.965], [-14.703, 3.274, 14.097], [-4.689, 0.303, 14.116], [-2.349, 4.57, 14.119], [-12.316, 1.948, 14.083], [-2.429, 1.814, 14.124], [-12.301, 4.734, 14.071], [-17.099, 1.716, 14.163], [-7.342, 2.19, 14.153], [-9.124, 4.86, 16.222], [-18.937, 4.547, 16.323], [-11.61, 0.495, 16.276], [-9.184, 2.074, 16.284], [-4.242, 1.829, 16.348], [-18.964, 1.757, 16.366], [-1.785, 3.21, 16.377], [-1.808, 0.442, 16.385], [-11.647, 3.259, 16.307], [-14.078, 4.662, 16.33], [-14.072, 1.865, 16.341], [-6.726, 0.779, 16.352], [-6.714, 3.556, 16.364], [-16.514, 0.332, 16.418], [-4.202, 4.572, 16.388], [-16.567, 3.116, 16.411], [-14.697, 3.27, 18.643], [-9.792, 3.379, 18.59], [-4.894, 3.242, 18.686], [-19.605, 3.212, 18.697], [-14.695, 0.496, 18.681], [-9.802, 0.6, 18.591], [-4.893, 0.468, 18.655], [-19.617, 0.436, 18.691], [-12.244, 4.683, 18.636], [-7.374, 4.754, 18.674], [-2.454, 4.627, 18.724], [-17.178, 4.599, 18.717], [-12.247, 1.908, 18.634], [-7.356, 1.981, 18.659], [-2.461, 1.86, 18.719], [-17.162, 1.829, 18.699], [-15.442, 4.628, 20.987], [-10.534, 4.688, 20.93], [-5.634, 4.698, 20.986], [-0.758, 4.644, 21.039], [-15.451, 1.861, 20.988], [-10.534, 1.92, 20.922], [-5.639, 1.917, 20.984], [-0.757, 1.869, 21.04], [-12.997, 3.27, 20.964], [-8.101, 3.308, 20.983], [-3.196, 3.288, 21.069], [-17.917, 3.253, 21.044], [-12.997, 0.494, 20.973], [-8.096, 0.538, 20.963], [-3.194, 0.519, 21.045], [-17.916, 0.482, 21.012]]}, "structure_relaxed_in_r2scan": {"lattice_angstrom": [[0.0, 5.545, 0.0], [-19.603, 0.0, 0.0], [-0.986, 0.128, 39.602]], "species": ["Ta", "Ta", "Ir", "Ta", "Ir", "Ir", "Ir", "Ir", "Ta", "Ta", "Ta", "Ta", "Ir", "Ta", "Ir", "Ir", "Ir", "Ir", "Ir", "Ir", "Ir", "Ta", "Ir", "Ir", "Ir", "Ta", "Ta", "Ta", "Ta", "Ta", "Ta", "Ta", "Si", "Si", "Si", "Si", "Si", "Si", "Ge", "Ge", "Ge", "Ge", "Ge", "Ge", "Ge", "Ge", "Ge", "Si", "Si", "Si", "Si", "Si", "Ge", "Si", "Si", "Si", "Si", "Ge", "Ge", "Ge", "Ge", "Ge", "Si", "Si", "Si", "Si", "Si", "Si", "Ge", "Ge", "Ge", "Ge", "Ge", "Si", "Si", "Si", "Si", "Si", "Ge", "Ge", "Ge", "Ge", "Ge", "Si", "Si", "Si", "Si", "Si", "Ge", "Ge", "Ge", "Ge", "Ge", "Si", "Si", "Si", "Si", "Si", "Ge", "Ge", "Ge", "Ge", "Ge", "Si", "Si", "Si", "Si", "Si", "Ge", "Ge", "Ge", "Ge", "Ge", "Si", "Si", "Si", "Si", "Si", "Ge", "Ge", "Ge", "Ge", "Ge", "Si", "Si", "Si", "Si", "Si", "Ge", "Ge", "Ge", "Ge", "Ge", "Si", "Ge", "Ge", "Ge", "Ge", "Si", "Ge", "Si", "Si", "Si", "Ge", "Si", "Ge", "Si", "Ge", "Ge", "Si", "Si", "Si", "Ge", "Ir", "Ge", "Ge", "Ge", "Ge", "Ge", "Si", "Si", "Si", "Si", "Si", "Si", "Ta", "Ta", "Ir", "Ta", "Ta", "Ta", "Ir", "Ta", "Ta", "Ta", "Ir", "Ir", "Ir", "Ir", "Ir", "Ir", "Ir", "Ir", "Ta", "Ir", "Ir", "Ir", "Ta", "Ta", "Ta", "Ir", "Ir", "Ta", "Ta", "Ta", "Ir", "Ta", "Ta", "Ta", "Ta", "Ta", "Ta", "Ta", "Ta", "Ta", "Ir", "Ir", "Ir", "Ir", "Ir", "Ir", "Ir", "Ir", "Ir", "Ir", "Ir", "Ir", "Ir", "Ir", "Ir", "Ir", "Ta", "Ta", "Ta", "Ta", "Ta", "Ta", "Ta", "Ta"], "cartesian_positions_angstrom": [[-10.021, 0.343, -16.375], [-5.097, 3.284, -16.29], [-7.655, 4.529, -16.398], [-14.928, 0.172, -16.345], [-17.461, 1.784, -16.309], [-12.504, 1.661, -16.352], [-17.397, 4.582, -16.318], [-7.629, 1.733, -16.369], [-14.896, 2.96, -16.262], [-5.092, 0.532, -16.293], [-0.213, 3.148, -16.185], [-10.005, 3.128, -16.29], [-2.721, 4.672, -16.214], [-0.243, 0.389, -16.208], [-2.709, 1.89, -16.199], [-12.516, 4.434, -16.311], [-19.179, 4.647, -14.03], [-19.107, 1.848, -13.808], [-4.664, 4.684, -14.033], [-14.278, 1.581, -13.987], [-9.523, 1.626, -14.034], [-7.151, 3.188, -14.143], [-9.494, 4.434, -13.576], [-14.308, 4.414, -13.912], [-4.689, 1.911, -13.959], [-16.799, 3.263, -14.117], [-11.905, 0.247, -14.091], [-2.113, 3.37, -13.913], [-11.947, 3.018, -14.065], [-7.113, 0.4, -14.035], [-16.723, 0.495, -13.985], [-2.107, 0.625, -13.843], [-6.248, 1.957, -12.052], [-0.834, 2.169, -11.876], [-9.882, 2.645, -11.975], [-17.459, 2.014, -11.966], [-3.424, 4.791, -11.95], [-13.9, 2.783, -12.035], [-0.737, 4.668, -11.851], [-3.432, 2.25, -11.815], [-7.478, 4.437, -11.842], [-15.97, 4.376, -11.843], [-11.642, 4.32, -11.77], [-9.728, 1.409, -9.876], [-13.782, 1.474, -9.925], [-5.891, 1.324, -9.765], [-17.666, 1.322, -9.723], [-3.846, 5.58, -9.774], [-7.817, 5.462, -9.727], [-11.774, 0.106, -9.831], [-15.698, 5.532, -9.773], [-0.054, 5.52, -9.702], [-1.904, 1.476, -9.661], [-9.821, 2.758, -7.875], [-5.88, 2.767, -7.846], [-13.716, 2.759, -7.879], [-17.634, 2.769, -7.82], [-11.772, 4.185, -7.888], [-7.861, 4.109, -7.787], [-3.935, 4.161, -7.839], [-15.659, 4.142, -7.831], [-19.589, 4.134, -7.778], [-1.965, 2.832, -7.744], [-11.767, -0.016, -5.892], [-7.852, 0.004, -5.875], [-3.933, -0.003, -5.881], [0.016, 0.016, -5.865], [-15.668, -0.005, -5.882], [-13.709, 1.387, -5.894], [-9.822, 1.383, -5.892], [-5.885, 1.384, -5.881], [-1.966, 1.369, -5.858], [-17.622, 1.384, -5.869], [-9.802, 2.772, -3.921], [-5.881, 2.772, -3.921], [-1.96, 2.772, -3.921], [-17.643, 2.772, -3.921], [-13.722, 2.772, -3.921], [-11.762, 4.158, -3.921], [-7.841, 4.158, -3.921], [-3.921, 4.158, -3.921], [0.0, 4.158, -3.921], [-15.682, 4.158, -3.921], [-7.841, 0.0, -1.96], [-3.921, 0.0, -1.96], [0.0, 0.0, -1.96], [-15.682, 0.0, -1.96], [-11.762, 0.0, -1.96], [-9.802, 1.386, -1.96], [-5.881, 1.386, -1.96], [-1.96, 1.386, -1.96], [-17.643, 1.386, -1.96], [-13.722, 1.386, -1.96], [-5.881, 2.772, 0.0], [-1.96, 2.772, 0.0], [-17.643, 2.772, 0.0], [-13.722, 2.772, 0.0], [-9.802, 2.772, 0.0], [-7.841, 4.158, 0.0], [-3.921, 4.158, 0.0], [0.0, 4.158, 0.0], [-15.682, 4.158, 0.0], [-11.762, 4.158, 0.0], [-3.921, 0.0, 1.96], [0.0, 0.0, 1.96], [-15.682, 0.0, 1.96], [-11.762, 0.0, 1.96], [-7.841, 0.0, 1.96], [-5.881, 1.386, 1.96], [-1.96, 1.386, 1.96], [-17.643, 1.386, 1.96], [-13.722, 1.386, 1.96], [-9.802, 1.386, 1.96], [-1.96, 2.772, 3.921], [-17.643, 2.772, 3.921], [-13.722, 2.772, 3.921], [-9.802, 2.772, 3.921], [-5.881, 2.772, 3.921], [-3.921, 4.158, 3.921], [0.0, 4.158, 3.921], [-15.682, 4.158, 3.921], [-11.762, 4.158, 3.921], [-7.841, 4.158, 3.921], [0.016, -0.017, 5.892], [-15.701, -0.015, 5.896], [-11.789, 0.022, 5.867], [-7.821, 0.014, 5.865], [-3.912, 0.007, 5.87], [-1.938, 1.377, 5.892], [-17.649, 1.385, 5.9], [-13.748, 1.398, 5.89], [-9.806, 1.369, 5.85], [-5.866, 1.389, 5.879], [-9.805, 2.862, 7.706], [-3.906, 4.123, 7.79], [-7.817, 4.143, 7.788], [-11.776, 4.185, 7.819], [-15.736, 4.132, 7.861], [-1.93, 2.803, 7.832], [-19.563, 4.165, 7.873], [-5.869, 2.758, 7.852], [-13.734, 2.805, 7.845], [-17.662, 2.703, 7.921], [-9.767, 1.516, 9.613], [-11.693, 5.643, 9.724], [-1.984, 1.405, 9.762], [-7.897, 5.53, 9.713], [-5.83, 1.265, 9.742], [-13.743, 1.367, 9.754], [-15.703, 5.546, 9.793], [-3.856, 5.447, 9.768], [-0.054, 5.509, 9.88], [-17.663, 1.437, 10.017], [-4.086, 1.644, 11.685], [-8.624, 2.307, 11.771], [-3.528, 4.189, 11.79], [-15.442, 4.415, 11.871], [-0.897, 4.401, 11.854], [-11.18, 4.797, 11.891], [-8.465, 4.841, 11.902], [-13.911, 2.138, 11.994], [-11.234, 2.31, 11.931], [-1.312, 1.805, 12.097], [-17.454, 2.825, 12.123], [-6.373, 1.315, 12.268], [-9.786, 0.756, 13.859], [-14.716, 0.552, 14.011], [-7.15, 5.014, 13.89], [-19.471, 3.117, 13.973], [-19.49, 0.344, 13.962], [-4.831, 3.127, 14.003], [-17.121, 4.49, 13.941], [-9.771, 3.523, 13.915], [-14.661, 3.329, 14.189], [-4.704, 0.357, 14.104], [-2.39, 4.61, 14.133], [-12.347, 1.948, 13.97], [-2.449, 1.847, 14.13], [-12.296, 4.748, 14.104], [-17.116, 1.647, 14.085], [-7.35, 2.274, 14.143], [-9.082, 4.862, 16.206], [-18.923, 4.516, 16.306], [-11.576, 0.492, 16.269], [-9.187, 2.087, 16.253], [-4.23, 1.84, 16.361], [-18.968, 1.716, 16.333], [-1.746, 3.259, 16.344], [-1.805, 0.492, 16.362], [-11.645, 3.248, 16.265], [-14.039, 4.678, 16.382], [-14.017, 1.869, 16.378], [-6.731, 0.831, 16.329], [-6.685, 3.612, 16.365], [-16.513, 0.243, 16.407], [-4.163, 4.584, 16.371], [-16.578, 3.047, 16.346], [-14.651, 3.302, 18.611], [-9.746, 3.415, 18.558], [-4.843, 3.168, 18.654], [-19.556, 3.147, 18.662], [-14.648, 0.533, 18.678], [-9.742, 0.635, 18.558], [-4.842, 0.386, 18.616], [-19.559, 0.37, 18.658], [-12.164, 4.673, 18.619], [-7.322, 4.76, 18.678], [-2.409, 4.626, 18.744], [-17.144, 4.576, 18.714], [-12.204, 1.898, 18.658], [-7.298, 1.989, 18.657], [-2.412, 1.866, 18.728], [-17.098, 1.808, 18.675], [-15.305, 4.594, 20.949], [-10.408, 4.65, 20.895], [-5.528, 4.705, 20.973], [-0.666, 4.646, 21.036], [-15.356, 1.838, 20.978], [-10.417, 1.892, 20.92], [-5.52, 1.927, 20.97], [-0.631, 1.876, 20.993], [-12.859, 3.216, 20.976], [-7.967, 3.217, 20.984], [-3.082, 3.354, 21.095], [-17.785, 3.315, 21.048], [-12.871, 0.436, 20.98], [-7.981, 0.45, 20.971], [-3.088, 0.581, 21.074], [-17.791, 0.553, 20.999]]}}, {"contact_face": "(100)", "contact_strains_percent": [3.1, -4.6], "area_angstrom2": 108.7, "formula": "Ge65Ir51Si65Ta49", "electron_barrier_eV": 0.73, "hole_barrier_eV": 0.31, "interface_energy_J_per_m2": 0.88, "k_mesh": [4, 2, 1], "largest_force_eV_per_angstrom": 0.119, "relaxation_settled": true, "thickest_mixed_layer_angstrom": 0.8, "contact_atoms": 100, "contact_atoms_over_3.6_angstrom_from_the_semiconductors": 65, "structure_from_the_learned_potential": {"lattice_angstrom": [[-7.841, 5.545, 0.0], [-3.921, -11.089, 0.0], [-1.08, -0.673, 40.019]], "species": ["Ta", "Ta", "Ta", "Ta", "Ta", "Ta", "Ta", "Ta", "Ir", "Ir", "Ir", "Ir", "Ir", "Ir", "Ir", "Ir", "Ir", "Ir", "Ir", "Ir", "Ir", "Ir", "Ir", "Ir", "Ta", "Ta", "Ta", "Ta", "Ta", "Ta", "Ta", "Ta", "Si", "Si", "Ge", "Ge", "Si", "Si", "Si", "Ta", "Ge", "Ge", "Ge", "Ir", "Ge", "Si", "Ge", "Si", "Ge", "Si", "Si", "Ge", "Ge", "Si", "Si", "Ge", "Si", "Ge", "Si", "Ge", "Si", "Si", "Ge", "Ge", "Si", "Si", "Si", "Si", "Si", "Ge", "Ge", "Ge", "Ge", "Ge", "Si", "Si", "Si", "Si", "Si", "Ge", "Ge", "Ge", "Ge", "Ge", "Si", "Si", "Si", "Si", "Si", "Ge", "Ge", "Ge", "Ge", "Ge", "Si", "Si", "Si", "Si", "Si", "Ge", "Ge", "Ge", "Ge", "Ge", "Si", "Si", "Si", "Si", "Si", "Ge", "Ge", "Ge", "Ge", "Ge", "Si", "Si", "Si", "Si", "Si", "Ge", "Ge", "Ge", "Ge", "Ge", "Si", "Si", "Si", "Si", "Si", "Ge", "Ge", "Ge", "Ge", "Ge", "Si", "Ge", "Ge", "Ge", "Ge", "Si", "Ge", "Si", "Si", "Si", "Ge", "Si", "Si", "Ge", "Ge", "Si", "Si", "Si", "Ge", "Ge", "Ge", "Ge", "Ge", "Si", "Ir", "Si", "Ge", "Si", "Ir", "Ge", "Si", "Si", "Ta", "Ta", "Ta", "Ta", "Ta", "Ta", "Ta", "Ta", "Ir", "Ir", "Ir", "Ir", "Ir", "Ir", "Ir", "Ir", "Ir", "Ir", "Ir", "Ir", "Ir", "Ir", "Ir", "Ir", "Ta", "Ta", "Ta", "Ta", "Ta", "Ta", "Ta", "Ta", "Ta", "Ta", "Ta", "Ta", "Ta", "Ta", "Ta", "Ta", "Ir", "Ir", "Ir", "Ir", "Ir", "Ir", "Ir", "Ir", "Ir", "Ir", "Ir", "Ir", "Ir", "Ir", "Ir", "Ir", "Ta", "Ta", "Ta", "Ta", "Ta", "Ta", "Ta", "Ta"], "cartesian_positions_angstrom": [[-5.337, -9.319, -16.663], [-6.83, 0.336, -16.624], [-2.406, -1.042, -16.63], [-5.826, 3.129, -16.59], [-4.355, -6.533, -16.615], [-3.387, -3.778, -16.594], [-8.788, -5.19, -16.551], [-7.824, -2.436, -16.548], [-7.014, -7.185, -16.256], [-4.08, 1.104, -16.258], [-7.542, 5.234, -16.277], [-5.054, -1.639, -16.236], [-8.512, 2.45, -16.249], [-9.511, -0.309, -16.239], [-6.051, -4.421, -16.21], [-10.485, -3.065, -16.212], [-1.89, 0.378, -14.446], [-4.888, -7.964, -14.418], [-9.197, -6.593, -14.377], [-6.302, 1.746, -14.376], [-7.25, -1.0, -14.364], [-3.837, -5.162, -14.353], [-2.845, -2.384, -14.346], [-8.288, -3.813, -14.314], [-8.976, 1.017, -13.902], [-5.505, -2.968, -13.866], [-10.993, -4.561, -13.852], [-4.55, -0.186, -13.819], [-7.986, 3.753, -13.835], [-3.519, 2.481, -13.795], [-6.487, -5.793, -13.763], [-10.08, -1.705, -13.76], [-5.993, 2.454, -12.14], [-4.153, -8.508, -12.108], [-4.354, -6.089, -12.072], [-7.996, -1.375, -11.978], [-1.735, -2.786, -11.946], [-9.395, -3.537, -11.941], [-6.944, -3.73, -11.901], [-1.804, -0.162, -11.923], [-4.068, -1.993, -11.838], [-10.628, -6.262, -11.788], [-7.562, -6.868, -11.59], [-3.799, 1.728, -11.344], [-5.551, -9.143, -10.135], [-4.009, -0.344, -10.097], [-5.941, 1.282, -9.901], [-7.886, -0.095, -9.916], [-1.909, -4.122, -9.891], [-3.98, -5.339, -9.832], [-0.083, -0.035, -9.79], [-6.046, -4.156, -9.665], [-9.835, -4.209, -9.644], [-7.897, -5.639, -9.543], [-5.914, 2.66, -7.892], [-3.897, -6.817, -7.891], [-1.946, -2.797, -7.876], [-3.886, -1.385, -7.896], [-5.798, -8.273, -7.885], [-7.852, -1.346, -7.854], [-5.901, -2.705, -7.808], [-9.813, -2.703, -7.817], [-7.839, 4.116, -7.837], [-7.866, -7.086, -7.725], [-3.901, -0.0, -5.92], [-7.853, -5.562, -5.874], [0.023, -0.019, -5.891], [-3.929, -5.517, -5.878], [-7.86, 0.007, -5.877], [-5.898, -4.149, -5.883], [-5.89, 1.358, -5.879], [-1.967, -4.145, -5.885], [-1.92, 1.381, -5.924], [-9.801, -4.146, -5.885], [-5.881, -8.317, -3.921], [-5.881, -2.772, -3.921], [-9.802, -2.772, -3.921], [-1.96, -2.772, -3.921], [-5.881, 2.772, -3.921], [-3.921, -1.386, -3.921], [-7.841, -6.931, -3.921], [-7.841, 4.158, -3.921], [-3.921, -6.931, -3.921], [-7.841, -1.386, -3.921], [-3.921, -5.545, -1.96], [-3.921, 0.0, -1.96], [-7.841, 0.0, -1.96], [-11.762, -5.545, -1.96], [-7.841, -5.545, -1.96], [-1.96, 1.386, -1.96], [-5.881, -4.158, -1.96], [-9.802, -4.158, -1.96], [-1.96, -4.158, -1.96], [-5.881, 1.386, -1.96], [-1.96, -2.772, 0.0], [-5.881, -8.317, 0.0], [-5.881, 2.772, 0.0], [-9.802, -2.772, 0.0], [-5.881, -2.772, 0.0], [-3.921, -6.931, 0.0], [-3.921, -1.386, 0.0], [-7.841, -1.386, 0.0], [-7.841, 4.158, 0.0], [-7.841, -6.931, 0.0], [-11.762, -5.545, 1.96], [-3.921, -5.545, 1.96], [-7.841, -5.545, 1.96], [-7.841, 0.0, 1.96], [-3.921, 0.0, 1.96], [-1.96, -4.158, 1.96], [-1.96, 1.386, 1.96], [-5.881, 1.386, 1.96], [-9.802, -4.158, 1.96], [-5.881, -4.158, 1.96], [-9.802, -2.772, 3.921], [-1.96, -2.772, 3.921], [-5.881, -2.772, 3.921], [-5.881, 2.772, 3.921], [-5.881, -8.317, 3.921], [-7.841, 4.158, 3.921], [-3.921, -6.931, 3.921], [-7.841, -6.931, 3.921], [-7.841, -1.386, 3.921], [-3.921, -1.386, 3.921], [-7.832, -0.02, 5.898], [-0.003, -0.012, 5.887], [-3.919, -0.011, 5.883], [-7.86, -5.537, 5.902], [-3.93, -5.515, 5.863], [-9.814, -4.142, 5.893], [-1.956, -4.184, 5.866], [-5.894, -4.137, 5.915], [-5.876, 1.372, 5.899], [-1.959, 1.389, 5.875], [-5.857, -8.198, 7.75], [-7.882, 4.043, 7.785], [-3.909, -1.416, 7.832], [-7.804, -1.405, 7.866], [-7.887, -6.924, 7.876], [-9.826, -2.736, 7.852], [-3.905, -6.847, 7.84], [-2.003, -2.837, 7.842], [-5.89, 2.734, 7.889], [-5.872, -2.809, 7.944], [-5.741, -9.586, 9.621], [-7.905, 5.442, 9.672], [-3.712, 0.106, 9.658], [-9.949, -4.221, 9.717], [-2.073, -4.176, 9.826], [-8.025, -0.079, 9.867], [-7.966, -5.529, 9.864], [-4.012, -5.535, 9.866], [-5.626, 1.467, 9.922], [-5.989, -4.173, 9.949], [-8.389, -1.677, 11.62], [-3.065, -0.543, 11.846], [-0.441, -1.076, 11.878], [-10.834, -3.593, 11.909], [-6.995, 0.625, 11.909], [-5.425, -8.731, 11.92], [-3.94, -6.73, 11.97], [-1.275, -3.491, 12.022], [-6.82, -3.599, 12.166], [-8.128, -6.067, 12.227], [-5.786, -1.488, 12.308], [-5.038, 1.968, 12.319], [-6.022, -6.873, 13.77], [-10.376, -5.512, 13.786], [-9.353, -2.745, 13.844], [-7.399, 2.788, 13.832], [-3.0, 1.398, 13.845], [-5.002, -4.125, 13.911], [-8.464, -0.027, 13.987], [-3.942, -1.405, 14.106], [-8.708, -7.619, 14.308], [-2.331, -3.449, 14.286], [-3.276, -6.217, 14.359], [-4.244, -9.01, 14.377], [-5.689, 0.676, 14.455], [-1.28, -0.651, 14.426], [-7.72, -4.798, 14.472], [-6.716, -2.062, 14.568], [-6.458, -8.284, 16.189], [-6.89, 4.157, 16.233], [-7.915, 1.393, 16.25], [-5.47, -5.539, 16.233], [-9.872, -4.174, 16.269], [-8.903, -1.42, 16.341], [-3.498, 0.034, 16.323], [-4.483, -2.813, 16.352], [-3.748, -7.59, 16.586], [-4.693, -10.357, 16.609], [-1.722, -2.058, 16.621], [-2.725, -4.828, 16.624], [-5.18, 2.14, 16.659], [-8.121, -6.226, 16.681], [-6.172, -0.64, 16.736], [-7.163, -3.472, 16.742], [-2.521, 1.058, 18.855], [-9.886, -5.886, 18.882], [-3.5, -1.714, 18.849], [-6.952, 2.41, 18.874], [-4.499, -4.517, 18.86], [-7.948, -0.359, 18.908], [-5.487, -7.284, 18.834], [-8.915, -3.114, 18.918], [-3.665, -9.263, 18.816], [-7.112, -5.116, 18.9], [-0.717, -0.952, 18.822], [-8.098, -7.879, 18.899], [-1.719, -3.725, 18.851], [-5.136, 0.459, 18.892], [-2.71, -6.503, 18.824], [-6.112, -2.33, 18.896], [-6.48, -8.324, 21.209], [-9.926, -4.18, 21.243], [-3.536, -0.025, 21.194], [-6.973, 4.137, 21.228], [-4.514, -2.795, 21.196], [-7.966, 1.368, 21.223], [-5.507, -5.555, 21.212], [-8.967, -1.422, 21.23], [-0.754, 0.747, 21.153], [-8.115, -6.154, 21.241], [-1.736, -2.014, 21.163], [-5.168, 2.147, 21.214], [-2.733, -4.8, 21.186], [-6.148, -0.62, 21.205], [-3.727, -7.575, 21.157], [-7.131, -3.377, 21.243]]}, "structure_relaxed_in_r2scan": {"lattice_angstrom": [[-7.841, 5.545, 0.0], [-3.921, -11.089, 0.0], [-1.898, -1.679, 40.206]], "species": ["Ta", "Ta", "Ta", "Ta", "Ta", "Ta", "Ta", "Ta", "Ir", "Ir", "Ir", "Ir", "Ir", "Ir", "Ir", "Ir", "Ir", "Ir", "Ir", "Ir", "Ir", "Ir", "Ir", "Ir", "Ta", "Ta", "Ta", "Ta", "Ta", "Ta", "Ta", "Ta", "Si", "Si", "Ge", "Ge", "Si", "Si", "Si", "Ta", "Ge", "Ge", "Ge", "Ir", "Ge", "Si", "Ge", "Si", "Ge", "Si", "Si", "Ge", "Ge", "Si", "Si", "Ge", "Si", "Ge", "Si", "Ge", "Si", "Si", "Ge", "Ge", "Si", "Si", "Si", "Si", "Si", "Ge", "Ge", "Ge", "Ge", "Ge", "Si", "Si", "Si", "Si", "Si", "Ge", "Ge", "Ge", "Ge", "Ge", "Si", "Si", "Si", "Si", "Si", "Ge", "Ge", "Ge", "Ge", "Ge", "Si", "Si", "Si", "Si", "Si", "Ge", "Ge", "Ge", "Ge", "Ge", "Si", "Si", "Si", "Si", "Si", "Ge", "Ge", "Ge", "Ge", "Ge", "Si", "Si", "Si", "Si", "Si", "Ge", "Ge", "Ge", "Ge", "Ge", "Si", "Si", "Si", "Si", "Si", "Ge", "Ge", "Ge", "Ge", "Ge", "Si", "Ge", "Ge", "Ge", "Ge", "Si", "Ge", "Si", "Si", "Si", "Ge", "Si", "Si", "Ge", "Ge", "Si", "Si", "Si", "Ge", "Ge", "Ge", "Ge", "Ge", "Si", "Ir", "Si", "Ge", "Si", "Ir", "Ge", "Si", "Si", "Ta", "Ta", "Ta", "Ta", "Ta", "Ta", "Ta", "Ta", "Ir", "Ir", "Ir", "Ir", "Ir", "Ir", "Ir", "Ir", "Ir", "Ir", "Ir", "Ir", "Ir", "Ir", "Ir", "Ir", "Ta", "Ta", "Ta", "Ta", "Ta", "Ta", "Ta", "Ta", "Ta", "Ta", "Ta", "Ta", "Ta", "Ta", "Ta", "Ta", "Ir", "Ir", "Ir", "Ir", "Ir", "Ir", "Ir", "Ir", "Ir", "Ir", "Ir", "Ir", "Ir", "Ir", "Ir", "Ir", "Ta", "Ta", "Ta", "Ta", "Ta", "Ta", "Ta", "Ta"], "cartesian_positions_angstrom": [[-5.358, -9.227, -16.662], [-6.895, 0.337, -16.715], [-2.51, -1.07, -16.633], [-5.896, 3.175, -16.683], [-4.39, -6.49, -16.676], [-3.502, -3.829, -16.676], [-8.853, -5.196, -16.647], [-7.898, -2.471, -16.615], [-7.054, -7.179, -16.102], [-4.14, 1.126, -16.144], [-7.616, 5.236, -16.134], [-5.139, -1.609, -16.08], [-8.605, 2.478, -16.081], [-9.542, -0.3, -16.093], [-6.135, -4.406, -16.048], [-10.542, -3.062, -16.047], [-1.956, 0.42, -14.447], [-4.912, -7.903, -14.33], [-9.241, -6.562, -14.377], [-6.333, 1.757, -14.416], [-7.367, -0.947, -14.343], [-3.857, -5.111, -14.329], [-2.959, -2.296, -14.252], [-8.356, -3.783, -14.302], [-9.034, 1.14, -13.858], [-5.633, -2.919, -13.767], [-11.032, -4.546, -13.802], [-4.595, -0.124, -13.723], [-8.008, 3.754, -13.741], [-3.546, 2.496, -13.741], [-6.557, -5.789, -13.707], [-10.07, -1.66, -13.68], [-6.033, 2.42, -12.176], [-4.187, -8.519, -12.046], [-4.303, -6.1, -12.1], [-7.857, -1.529, -11.974], [-1.838, -2.634, -11.897], [-9.439, -3.562, -11.921], [-6.953, -3.907, -11.843], [-1.641, -0.019, -11.976], [-4.31, -2.102, -11.72], [-10.551, -6.235, -11.785], [-7.791, -6.861, -11.564], [-3.83, 1.617, -11.344], [-5.623, -9.165, -10.057], [-4.188, -0.368, -10.12], [-5.988, 1.374, -9.882], [-7.867, -0.119, -9.94], [-1.935, -4.142, -9.948], [-3.996, -5.386, -9.816], [-0.021, 0.005, -9.744], [-6.049, -4.217, -9.612], [-9.787, -4.193, -9.596], [-7.909, -5.68, -9.468], [-5.942, 2.671, -7.841], [-3.892, -6.834, -7.871], [-1.96, -2.807, -7.908], [-3.889, -1.37, -7.926], [-5.789, -8.288, -7.817], [-7.84, -1.32, -7.845], [-5.904, -2.7, -7.81], [-9.788, -2.686, -7.784], [-7.858, 4.121, -7.831], [-7.873, -7.12, -7.665], [-3.912, -0.01, -5.921], [-7.847, -5.549, -5.856], [0.015, -0.021, -5.883], [-3.915, -5.506, -5.876], [-7.864, 0.013, -5.866], [-5.888, -4.143, -5.884], [-5.899, 1.35, -5.858], [-1.962, -4.13, -5.894], [-1.93, 1.36, -5.89], [-9.807, -4.15, -5.876], [-5.881, -8.317, -3.921], [-5.881, -2.772, -3.921], [-9.802, -2.772, -3.921], [-1.96, -2.772, -3.921], [-5.881, 2.772, -3.921], [-3.921, -1.386, -3.921], [-7.841, -6.931, -3.921], [-7.841, 4.158, -3.921], [-3.921, -6.931, -3.921], [-7.841, -1.386, -3.921], [-3.921, -5.545, -1.96], [-3.921, 0.0, -1.96], [-7.841, 0.0, -1.96], [-11.762, -5.545, -1.96], [-7.841, -5.545, -1.96], [-1.96, 1.386, -1.96], [-5.881, -4.158, -1.96], [-9.802, -4.158, -1.96], [-1.96, -4.158, -1.96], [-5.881, 1.386, -1.96], [-1.96, -2.772, 0.0], [-5.881, -8.317, 0.0], [-5.881, 2.772, 0.0], [-9.802, -2.772, 0.0], [-5.881, -2.772, 0.0], [-3.921, -6.931, 0.0], [-3.921, -1.386, 0.0], [-7.841, -1.386, 0.0], [-7.841, 4.158, 0.0], [-7.841, -6.931, 0.0], [-11.762, -5.545, 1.96], [-3.921, -5.545, 1.96], [-7.841, -5.545, 1.96], [-7.841, 0.0, 1.96], [-3.921, 0.0, 1.96], [-1.96, -4.158, 1.96], [-1.96, 1.386, 1.96], [-5.881, 1.386, 1.96], [-9.802, -4.158, 1.96], [-5.881, -4.158, 1.96], [-9.802, -2.772, 3.921], [-1.96, -2.772, 3.921], [-5.881, -2.772, 3.921], [-5.881, 2.772, 3.921], [-5.881, -8.317, 3.921], [-7.841, 4.158, 3.921], [-3.921, -6.931, 3.921], [-7.841, -6.931, 3.921], [-7.841, -1.386, 3.921], [-3.921, -1.386, 3.921], [-7.839, -0.032, 5.891], [0.011, -0.006, 5.867], [-3.932, -0.009, 5.883], [-7.86, -5.535, 5.899], [-3.923, -5.519, 5.86], [-9.806, -4.138, 5.889], [-1.959, -4.189, 5.857], [-5.887, -4.142, 5.924], [-5.892, 1.354, 5.881], [-1.959, 1.376, 5.864], [-5.854, -8.178, 7.702], [-7.878, 4.035, 7.743], [-3.917, -1.413, 7.84], [-7.797, -1.411, 7.865], [-7.906, -6.955, 7.853], [-9.831, -2.721, 7.831], [-3.9, -6.828, 7.848], [-2.01, -2.815, 7.805], [-5.905, 2.698, 7.871], [-5.869, -2.832, 7.97], [-5.714, -9.555, 9.568], [-7.884, 5.463, 9.588], [-3.662, 0.097, 9.674], [-9.906, -4.221, 9.674], [-2.093, -4.122, 9.804], [-8.05, -0.016, 9.812], [-7.955, -5.579, 9.839], [-3.978, -5.578, 9.925], [-5.612, 1.414, 9.922], [-5.974, -4.216, 9.997], [-8.352, -1.668, 11.532], [-2.863, -0.358, 11.892], [-0.329, -0.974, 11.859], [-10.856, -3.753, 11.866], [-7.058, 0.753, 11.892], [-5.467, -8.769, 11.874], [-3.753, -6.885, 12.036], [-1.405, -3.362, 12.028], [-6.756, -3.542, 12.199], [-7.994, -6.016, 12.244], [-5.892, -1.296, 12.406], [-5.073, 1.999, 12.358], [-5.983, -6.878, 13.696], [-10.387, -5.468, 13.776], [-9.36, -2.752, 13.728], [-7.435, 2.796, 13.785], [-2.987, 1.445, 13.836], [-5.016, -4.152, 13.971], [-8.512, -0.065, 13.929], [-3.927, -1.396, 14.053], [-8.714, -7.586, 14.245], [-2.321, -3.436, 14.301], [-3.304, -6.224, 14.415], [-4.243, -8.988, 14.44], [-5.711, 0.663, 14.393], [-1.302, -0.638, 14.469], [-7.704, -4.789, 14.526], [-6.718, -2.087, 14.601], [-6.464, -8.218, 16.095], [-6.924, 4.197, 16.122], [-7.905, 1.42, 16.117], [-5.465, -5.512, 16.201], [-9.906, -4.114, 16.196], [-8.926, -1.372, 16.219], [-3.521, 0.092, 16.204], [-4.491, -2.768, 16.286], [-3.737, -7.55, 16.686], [-4.745, -10.324, 16.727], [-1.751, -1.966, 16.765], [-2.7, -4.727, 16.74], [-5.173, 2.246, 16.717], [-8.192, -6.199, 16.797], [-6.157, -0.558, 16.789], [-7.228, -3.478, 16.834], [-3.225, 0.774, 18.684], [-10.623, -6.236, 18.655], [-4.18, -1.996, 18.725], [-7.626, 2.14, 18.617], [-5.162, -4.812, 18.694], [-8.582, -0.592, 18.675], [-6.169, -7.595, 18.636], [-9.637, -3.426, 18.688], [-4.418, -9.592, 19.245], [-7.841, -5.406, 19.262], [-1.479, -1.249, 19.294], [-8.823, -8.185, 19.256], [-2.455, -4.05, 19.264], [-5.874, 0.119, 19.285], [-3.434, -6.837, 19.218], [-6.861, -2.666, 19.26], [-6.604, -8.887, 21.032], [-10.043, -4.738, 21.024], [-3.656, -0.556, 21.069], [-7.114, 3.564, 21.042], [-4.652, -3.341, 21.019], [-8.083, 0.812, 21.015], [-5.635, -6.146, 20.998], [-9.046, -1.961, 20.979], [-0.913, 0.201, 21.624], [-8.299, -6.749, 21.643], [-1.959, -2.649, 21.591], [-5.365, 1.56, 21.632], [-2.934, -5.419, 21.622], [-6.346, -1.245, 21.608], [-3.849, -8.122, 21.622], [-7.339, -3.999, 21.654]]}}], "notes_on_the_results": {"notes": ["the search could add or remove atoms at the chemical potentials given, as if from a reservoir, and the interface energy includes what that gained; had the two crystals been their only source, with pure elements left over, the same cells would give 1.12 J/m², or less if those elements reacted in turn"]}, "run_times": ["structure search with the learned potential PET-MAD, 3 runs (229 to 238 atoms): 1,620 to 2,322 s each on 16 vCPUs (AMD EPYC).", "r²SCAN relaxation in our DFT code, 3 runs (229 to 238 atoms): 513 to 1,690 s each on 60 vCPUs (AMD EPYC, Intel Xeon).", "r²SCAN single point in our DFT code (238 atoms): 1,863 s on 60 vCPUs (Intel Xeon).", "r²SCAN single point in our DFT code, 2 runs (229 to 230 atoms): 174 to 220 s each on 60 vCPUs (AMD EPYC)."]}